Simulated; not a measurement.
{"formula": "SrPt5Si3", "space_group": "Cmcm", "property": "optical response and colour of a metal", "method": {"name": "r²SCAN", "program": "dft", "known_error": "In our tests on 21 metals, its reflectance near 633 nm missed the measured one by 4 percentage points in the median, but by 19 to 28 in copper, TiN and AuAl₂, and in an earlier test by 38 in VN."}, "notes": ["The spectrum is that of independent particles, without local fields or spin–orbit coupling. The free electrons' damping isn't calculated, but taken as 0.1 eV. The transitions between bands are smeared by 0.1 eV, and their lifetimes, which would smooth peaks and dips, are left out.", "A reflectance is a flat surface's at normal incidence, and the colour is that of its mirror reflection in daylight. They and ε are means over polarisations. The film is free-standing and has that mean ε, and the sunlight is AM1.5G. The sphere is far smaller than the wavelength, and a value for a range is a mean over photon energy.", "The lowest plasmon is taken as the first energy at which ε₁ rises through zero with an ε₂ under 2, or under 5 if that zero is sharp. The strongest peak of energy loss can lie far higher. Over 8 eV ε₁ often grazes zero, so the plasmon can be many eV wide, and another zero could have counted. Its energy hasn't been tested against measurement."], "values": {"unscreened_plasma_energy_of_free_electrons_eV": 3.29, "least_unscreened_plasma_energy_over_polarisations_eV": 2.58, "polarisation_of_plasmon_and_onset": "along a", "lowest_plasmon_eV": 16.75, "interband_onset_eV": null, "reflectance_percent": {"450 nm": 46, "550 nm": 49, "633 nm": 52, "650 nm": 52}, "permittivity_at_633_nm": {"ε1": 1.2, "ε2": 19}, "interband_ε2": {"0.5 eV": 48, "0.75 eV": 33, "1 eV": 27, "1.25 eV": 22, "1.5 eV": 21, "2 eV": 19, "3 eV": 11, "5 eV": 6.7}, "colour_CIELAB": {"L*": 76, "a*": 2, "b*": 4, "C*": 4}, "sunlight_absorbed_by_an_opaque_piece_percent": 47, "daylight_through_a_10_nm_film_percent": 28, "width_of_hyperbolic_range_eV": 0.0, "absorption_of_a_small_sphere_in_water_um2_per_um3": {"400 to 700 nm": 18, "700 to 1350 nm": 6.0}, "mean_interband_ε2_from_800_to_2500_nm": 28}, "structure": {"cell": {"a": 3.958, "b": 12.5, "c": 12.677}, "sites": [["Sr", "4c", 0, 0.1553, 0.25], ["Pt", "4a", 0, 0, 0], ["Pt", "8f", 0, 0.2076, 0.5764], ["Pt", "8f", 0, 0.4473, 0.1441], ["Si", "4c", 0, 0.8843, 0.25], ["Si", "8f", 0, 0.3863, 0.539]], "relaxed_in": "r²SCAN", "starting_structure": "a calculated one from the Alexandria database"}, "ground_state": {"method": "r²SCAN", "program": "dft", "energy_above_hull_meV_per_atom": 10, "magnetic_order": "none"}, "notes_on_the_results": {"notes": ["The free electrons' plasma energy is 3.29 eV (3.9 along a, 2.6 along b and 3.3 along c). The plasmon is given for light polarised along a, where the crystal conducts best. That polarisation's ε₁ first rises through zero at 1.69 eV, but with an ε₂ of 14 that is too damped to count as a plasmon. The lowest zero that is sharp, or has little loss, is the plasmon at 16.75 eV.", "For light polarised along a, the ε₂ of the transitions between bands is already over 1 at 0.3 eV, the lowest energy that is looked at, so no onset is given. A clear window, in which it stays under 1 just above the plasmon, is looked for only where the plasmon lies under 5 eV.", "At 633 nm, by axis, ε is 2.1 + 19i along a, −1.3 + 20i along b and 2.6 + 19i along c. Depending on the polarisation, it reflects 51% along a, 55% along b and 51% along c, a contrast of 4 points.", "The absorption of a small sphere of it in water has no strong, clear peak between 0.5 and 5 eV, but rises to 52 μm² per μm³ by 5 eV. The sphere's plasmon needs ε₁ near −3.5 and a small ε₂.", "From 0.48 eV to 3.20 eV, ε₁ is negative for one polarisation and positive for another, and that is the widest of several such stretches. But to count as hyperbolic it has to be larger in size than ε₂ in both, and no such range is 0.05 eV wide. Within that stretch it comes nearest at 0.94 eV, where ε is −12 + 25i along a, −6.2 + 44i along b and 8.8 + 22i along c."]}, "run_times": {"this_property": ["r²SCAN single point with independent-particle optics (18 atoms, 192 k-points, 267 bands, k·p interpolation between the k-points): 57 s on 16 vCPUs (AMD EPYC)."]}}